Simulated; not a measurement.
{"formula": "BiNbO4", "space_group": "Pnna", "property": "a calculation that gave no result", "of": {"calculation": "a search for hops corrected by DFT", "settings": {"ion": "Bi", "by": "interstitial", "directions": 1}}, "method": {"name": "a search for hops corrected by DFT, for the crystal as relaxed in r²SCAN", "program": "UPET 0.3.1, and the DFT code"}, "notes": ["The remaining notes are on the crystal's structure and ground state.", "With spin–orbit coupling a gap in r²SCAN is usually too narrow, so it needn't be nearer the real one than the gap without."], "structure": {"cell": {"a": 5.71, "b": 11.728, "c": 5.016}, "sites": [["Bi", "4c", 0.25, 0, 0.2183], ["Nb", "4d", 0.6511, 0.25, 0.25], ["O", "8e", 0.0826, 0.0985, 0.914], ["O", "8e", 0.1429, 0.6943, 0.0041]], "relaxed_in": "r²SCAN", "starting_structure": "a measured one from the Crystallography Open Database"}, "ground_state": {"method": "r²SCAN", "program": "dft", "energy_above_hull_meV_per_atom": 0, "magnetic_order": "none"}, "notes_on_the_results": {"notes": ["No barrier is given for interstitial Bi, since DFT didn't settle the saddle in 10 steps from the learned potential's structure. The search ran in the learned potential PET-MAD, in a supercell of 48 atoms that repeats every 7.6 Å, with the crystal's lattice held. The interstitial is made by adding Bi³⁺, against a uniform background charge. A real interstitial may take a lower charge than that. As the potential relaxes it in this supercell, without DFT, the interstitial can rest in several forms. Form A is spread out, with 3 Bi atoms off their sites in place of 2, whose sites span 4.02 Å. Form B, which is 0.76 eV higher, is a pair of Bi atoms 2.82 Å apart that share one Bi site. In r²SCAN, form B is the lowest, and form A is 1.03 eV higher. Energies are counted from the interstitial's lowest form, and the potential's values, in the same supercell, are in brackets. Those, and the lengths of the hops, come from structures that the potential relaxed and DFT didn't. The interstitial's hop calculated in r²SCAN is one from form A to form A, in which 4 atoms move together, by 1.27, 1.27, 1.27 and 1.27 Å, with its saddle at 1.62 eV (0.56). DFT's steps broke off before they had settled the saddle at 1.62 eV, so that energy is only the last step's, and is no result. The potential's own energies, on structures that it relaxed and DFT didn't, give 0.56 eV in this supercell. Taken as they stand, DFT's give a path along a at 1.62 eV. That figure comes from a run that broke down, so it is no result. The potential's own figures are also in doubt, since the interstitial's forms shift against each other by 0.74 eV between supercells of 48 and 288 atoms. Within one search, any second potential only recalculates the energies, with no atom moved, and its figures aren't given here.", "In hindsight, the atoms don't move in step in the hop whose moves are 1.27, 1.27, 1.27 and 1.27 Å, though they're said to move together. At the top of its path, at least one of them has under a third of the fastest one's pace, for the length of its move.", "The remaining notes are on the crystal's structure and ground state.", "Without spin–orbit coupling, a wide gap in r²SCAN of an oxide of Bi is typically within about 10% of the measured edge of absorption."]}, "run_times": {"this_calculation": ["The learned potential PET-MAD, relaxations and nudged elastic bands for an interstitial's hops (49 atoms, at least 4 paths, minima and saddles relaxed again with 289 atoms): 28 min on 16 vCPUs (Intel Xeon).", "The learned potential PET-MAD, finite-difference Hessian to precondition DFT's steps, 3 runs (49 atoms): 64 to 65 s each on 4 vCPUs (AMD EPYC), summing to 3.2 min.", "r²SCAN single point, 33 runs (49 atoms, 1 k-point, charged cell): 10 to 15 s each on 4 vCPUs (AMD EPYC), summing to 6.9 min.", "Together these used 8.1 vCPU-hours."]}}